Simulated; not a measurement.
{"formula": "Ti5O2", "space_group": "C2/c", "property": "electric field gradients and quadrupole couplings", "method": {"name": "r²SCAN", "program": "dft", "known_error": "In our tests on 74 crystals, 83 quadrupole couplings of various elements lay typically 10% from the measured ones, and within 25% four times in five, though small ones can be far off."}, "notes": ["The gradients are for atoms at rest. Vzz is the tensor's principal value of largest size. A coupling is the size of eQVzz/h, for the isotope's tabulated quadrupole moment Q (Stone, IAEA, INDC(NDS)-0833, 2021). A site's number counts its element's sites in the structure's order."], "caution": "Some of these results are doubtful; see the notes after them.", "structure": {"cell": {"a": 12.993, "b": 5.17, "c": 5.594, "beta": 105.4}, "sites": [["Ti", "4e", 0, 0.0964, 0.25], ["Ti", "8f", 0.1028, 0.4192, 0.9524], ["Ti", "8f", 0.1991, 0.0828, 0.6528], ["O", "8f", 0.151, 0.2477, 0.3003]], "relaxed_in": "r²SCAN", "starting_structure": "a calculated one from the Open Quantum Materials Database"}, "values": {"sites": {"Ti1": {"Vzz_1e21_V_per_m2": -1.92, "asymmetry": 0.68, "Vzz_axis": "at 29° to its shortest bond (to O)", "isotope": "49Ti", "quadrupole_coupling_size_MHz": 11.5, "highest_NQR_line_MHz": 2.33}, "Ti2": {"Vzz_1e21_V_per_m2": -1.71, "asymmetry": 0.22, "Vzz_axis": "at 38° to its shortest bond (to O)", "isotope": "49Ti", "quadrupole_coupling_size_MHz": 10.2, "highest_NQR_line_MHz": 2.18}, "Ti3": {"Vzz_1e21_V_per_m2": -1.36, "asymmetry": 0.29, "Vzz_axis": "at 22° to its shortest bond (to O)", "isotope": "49Ti", "quadrupole_coupling_size_MHz": 8.13, "highest_NQR_line_MHz": 1.73}, "O": {"Vzz_1e21_V_per_m2": -0.58, "asymmetry": 0.78, "isotope": "17O", "quadrupole_coupling_size_MHz": 0.358, "highest_NQR_line_MHz": 0.098}}}, "ground_state": {"method": "r²SCAN", "program": "dft", "energy_above_hull_meV_per_atom": 12, "magnetic_order": "none"}, "notes_on_the_results": {"notes": ["At O, a coarser mesh of k-points may change the gradient by up to a quarter, or by 0.04 × 10²¹ V/m² where it is small."]}, "run_times": {"this_property": ["r²SCAN single point with electric field gradients, 2 runs (14 atoms): 11 s (540 k-points) and 21 s (1,152 k-points) on 16 vCPUs (AMD EPYC)."]}}